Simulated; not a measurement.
{"formula": "SrAl4O7", "space_group": "C2/c", "property": "core-level shift in X-ray photoemission", "of": {"line": "Sr 3d", "reference": "strontium, in space group 225"}, "method": {"name": "r²SCAN without spin–orbit coupling, with a core electron taken out of one atom in a supercell of 48 atoms, and the valence electrons relaxed (ΔSCF). Our own script subtracts the reference crystal's result", "program": "VASP 6.6.1, with our DFT code and pydefect 0.10.1 for a charged supercell's images", "known_error": "In our tests on 16 lines of oxides with a gap, 11 shifts were 0.4 to 1.5 eV above the measured ones, by 1.1 on average, and the others, which were Ti's and those of the narrow-gap Bi₂O₂Se, were up to 0.8 below them."}, "notes": ["The hole leaves the supercell charged. The screening part includes a correction of +0.90 eV for its periodic images, with the electrons' permittivity of 2.6 to 2.7 that our DFT code gives in r²SCAN.", "Counted from the valence band's top, as the known error's measurements of such crystals are too, a shift tells as much of that top as of the atom's charge. Counted from the Fermi level, as most spectra are, the line would lie higher by up to that top's real distance from the conduction band. The top is r²SCAN's, whose error differs between kinds of state, so a small shift between two crystals with unlike tops may be the functional's.", "A positive shift is a higher binding energy than the reference's. The initial-state part is from the level's depth in the ground state, and the screening part is positive where the hole is screened less well than in the reference. Satellites, vibrations and surfaces are left out.", "The level's depth is from the crystal's own cell, and the screening part from two runs of the supercell with the same settings, with the hole and without. There the hole's atom is a species of its own, and the others may have softer PAW files.", "The reference was calculated at its measured structure.", "The remaining notes are on the crystal's structure and ground state.", "The gap in r²SCAN is typically 20 to 30% too narrow, by our tests."], "values": {"binding_energy_from_the_valence_band_top_eV": 131.71, "binding_energy_shift_eV": -2.49, "initial_state_part_eV": -4.75, "screening_part_eV": 2.26, "counted_from": "the valence band's top", "reference_counted_from": "the Fermi level"}, "structure": {"cell": {"a": 13.058, "b": 9.03, "c": 5.549, "beta": 106.17}, "sites": [["Sr", "4e", 0, 0.1894, 0.25], ["Al", "8f", 0.1214, 0.4402, 0.7654], ["Al", "8f", 0.1686, 0.0867, 0.7941], ["O", "4e", 0, 0.4749, 0.25], ["O", "8f", 0.119, 0.0377, 0.045], ["O", "8f", 0.1249, 0.259, 0.6704], ["O", "8f", 0.1903, 0.445, 0.097]], "relaxed_in": "r²SCAN", "starting_structure": "a measured one from the Crystallography Open Database"}, "ground_state": {"method": "r²SCAN", "program": "our DFT code", "energy_above_hull_meV_per_atom": 12, "magnetic_order": "none"}, "run_times": {"this_property": ["Our DFT code, r²SCAN DFPT permittivity and Born charges with their ground state (24 atoms, 32 k-points, 64-point k-mesh for the field's response in a reduced basis): 56 s on 16 vCPUs (AMD EPYC).", "pydefect, image-charge correction: 2 s on 4 vCPUs (Intel Xeon).", "Its runs, timed or not, include those on its reference."]}}